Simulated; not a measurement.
{"series": "N between two crystals of Cu(111)", "what_changes": "its amount", "about": "These values are gathered from the members' own records, and the series may have further members that aren't given here. A pair of members is compared in the methods that have both. The methods disagree on it if two put it in opposite orders, each by more than any stated margin, and it's otherwise too close to tell if one is within that margin. Signs are counted likewise. A percentage is null where the mean size is within the margin. Agreement between methods doesn't show that they're right.", "quantities": [{"quantity": "the specific resistance at 300 K, in fΩ m²", "methods_and_checks": ["Landauer transmission at zero bias between perfect leads, by plane-wave DFT, with every method on one structure. The value is 1/G − (1/G₁ + 1/G₂)/2, where G₁ and G₂ are the ballistic conductances of the two leads alone. A join with foreign atoms is in the lowest form that was found with the conductors' faces free to rearrange, and not as a process would leave it. Leads of one conductor are aligned or twinned, so their clean join has no ordinary grain boundary and little or no resistance, whereas two conductors' has its own. Its values can differ twofold between nearly tied forms, or between repeats. This method missed its lab check. On sharp joins of 27 pairs of elemental metals, the main method differed from the resistances measured in cold, mostly sputtered multilayers by a factor of 1.8 on average, with 16 too high, and several off by over threefold. A magnet counted by a quarter of the sum of its two spins' resistances. Without the 4 pairs that mix most in those samples the mean factor was 1.6. Where two pairs' measurements differ by over 75%, it ordered them rightly 83% of the time. Through a layer of h-BN it was many orders of magnitude under the one measurement, whose transferred sheet may not have been in clean contact. We found no usable measurement for a conducting liner, a residue or a compound's join."], "members": [{"member": "about 3 N atoms per nm²", "note": "It has 3.0 per nm². From the bottom up, the repeat's layers of atoms around the N are 12 Cu / 12 Cu / 2 N / 12 Cu / 12 Cu, with 2.1, 1.1, 1.1 and 2.1 Å between their mean heights. The plane there that the fewest bonds between the leads' atoms cross has 79% as many as in the lower crystal, counting a bond as fading from 2.6 to 2.91 Å. Other forms, in r²SCAN: 0.573 (0.01 J/m² higher) and 0.551 (0.04 J/m² higher).", "r²SCAN": 0.542, "PBEsol": 0.532, "LAK": 0.56}, {"member": "about 7.5 N atoms per nm²", "note": "It has 7.5 per nm². From the bottom up, the repeat's layers of atoms around the N are 12 Cu / 12 Cu / 2 N / 12 Cu / 3 N / 12 Cu / 12 Cu, with 2.1, 1.1, 1.1, 1.2, 1.2 and 2.1 Å between their mean heights. The plane there that the fewest bonds between the leads' atoms cross has 47% as many as in the lower crystal, counting a bond as fading from 2.6 to 2.91 Å. Other forms, in r²SCAN: 1.59 (0.02 J/m² higher) and 1.39 (0.04 J/m² higher).", "r²SCAN": 1.45, "PBEsol": 1.42, "LAK": 1.49}, {"member": "about 12 N atoms per nm²", "note": "It has 12.0 per nm². From the bottom up, the repeat's layers of atoms around the N are 12 Cu / 12 Cu / 3 N / 9 Cu / 3 N / 11 Cu / 2 N / 12 Cu / 12 Cu, with 2.1, 1.2, 1.1, 1.2, 1.2, 1.0, 1.2 and 2.1 Å between their mean heights. The plane there that the fewest bonds between the leads' atoms cross has 23% as many as in the lower crystal, counting a bond as fading from 2.6 to 2.91 Å. Other forms, in r²SCAN: 3.03 (0.00 J/m² higher) and 4.02 (0.01 J/m² higher).", "r²SCAN": 3.41, "PBEsol": 3.18, "LAK": 3.6}], "agreement": {"margin": 0.02, "all methods": {"on_each_member's_sign": {"agree": 3, "disagree": 0}, "on_each_pair's_order": {"agree": 3, "disagree": 0}}, "PBEsol against r²SCAN": {"on_each_member's_sign": {"agree": 3, "disagree": 0}, "on_each_pair's_order": {"agree": 3, "disagree": 0}, "mean_difference": -0.09, "mean_absolute_difference_as_percent_of_the_mean_size": 5.0, "mean_absolute_difference_in_changes_between_members_as_percent_of_their_mean_size": 7.7}, "LAK against r²SCAN": {"on_each_member's_sign": {"agree": 3, "disagree": 0}, "on_each_pair's_order": {"agree": 3, "disagree": 0}, "mean_difference": 0.0827, "mean_absolute_difference_as_percent_of_the_mean_size": 4.6, "mean_absolute_difference_in_changes_between_members_as_percent_of_their_mean_size": 6.0}}}, {"quantity": "the least work of separation that was found, with the foreign atoms free to take either face, in J/m²", "methods_and_checks": ["Plane-wave DFT, at 0 K, with the other methods as single points. A join with foreign atoms is in the lowest form that was found with the conductors' faces free to rearrange, and not as a process would leave it. Leads of one conductor are aligned or twinned, so their clean join has no ordinary grain boundary and little or no resistance, whereas two conductors' has its own. Its values can differ twofold between nearly tied forms, or between repeats. The work of separation is the least that was found for a cut at the join, with the foreign atoms free to take any place on either face, so a fast crack may need more. The leads' atoms only relax after each such move, though that can rebuild a face. None comes from or goes to the bulk on parting, so the faces keep any vacancies of the join. Works of adhesion missed our lab check, on 12 similar pairs, nearly all with Cu. Clean cells at 0 K differed from the measurements, most of which were made hot, by 99% of their size on average (10 too high)."], "members": [{"member": "about 3 N atoms per nm²", "note": "It has 3.0 per nm². From the bottom up, the repeat's layers of atoms around the N are 12 Cu / 12 Cu / 2 N / 12 Cu / 12 Cu, with 2.1, 1.1, 1.1 and 2.1 Å between their mean heights. The plane there that the fewest bonds between the leads' atoms cross has 79% as many as in the lower crystal, counting a bond as fading from 2.6 to 2.91 Å.", "r²SCAN": 2.88, "PBEsol": 3.02, "RPBE": 1.98}, {"member": "about 7.5 N atoms per nm²", "note": "It has 7.5 per nm². From the bottom up, the repeat's layers of atoms around the N are 12 Cu / 12 Cu / 2 N / 12 Cu / 3 N / 12 Cu / 12 Cu, with 2.1, 1.1, 1.1, 1.2, 1.2 and 2.1 Å between their mean heights. The plane there that the fewest bonds between the leads' atoms cross has 47% as many as in the lower crystal, counting a bond as fading from 2.6 to 2.91 Å. On parting, 9 Cu of the leads moved by over 1 Å (up to 2.1), and the work includes whatever that rebuilding gains.", "r²SCAN": 2.31, "PBEsol": 2.48, "RPBE": 1.54}, {"member": "about 12 N atoms per nm²", "note": "It has 12.0 per nm². From the bottom up, the repeat's layers of atoms around the N are 12 Cu / 12 Cu / 3 N / 9 Cu / 3 N / 11 Cu / 2 N / 12 Cu / 12 Cu, with 2.1, 1.2, 1.1, 1.2, 1.2, 1.0, 1.2 and 2.1 Å between their mean heights. The plane there that the fewest bonds between the leads' atoms cross has 23% as many as in the lower crystal, counting a bond as fading from 2.6 to 2.91 Å. On parting, 14 Cu of the leads moved by over 1 Å (up to 3.0), and the work includes whatever that rebuilding gains.", "r²SCAN": 1.8, "PBEsol": 1.77, "RPBE": 1.11}], "agreement": {"margin": 0.05, "all methods": {"on_each_member's_sign": {"agree": 3, "disagree": 0}, "on_each_pair's_order": {"agree": 3, "disagree": 0}}, "PBEsol against r²SCAN": {"on_each_member's_sign": {"agree": 3, "disagree": 0}, "on_each_pair's_order": {"agree": 3, "disagree": 0}, "mean_difference": 0.0933, "mean_absolute_difference_as_percent_of_the_mean_size": 4.9, "mean_absolute_difference_in_changes_between_members_as_percent_of_their_mean_size": 18.5}, "RPBE against r²SCAN": {"on_each_member's_sign": {"agree": 3, "disagree": 0}, "on_each_pair's_order": {"agree": 3, "disagree": 0}, "mean_difference": -0.787, "mean_absolute_difference_as_percent_of_the_mean_size": 33.8, "mean_absolute_difference_in_changes_between_members_as_percent_of_their_mean_size": 19.4}}}]}